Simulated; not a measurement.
{"formula": "YCuGa", "space_group": "P-6m2", "property": "relaxed structure and formation energy", "method": {"name": "r²SCAN", "program": "dft", "known_error": "On alloys and other crystals with few anions or none in our tests, it missed measured formation enthalpies by 0.05 eV per atom and volumes by 1.5% on average. Its competing phases and elements may have used any of our builds. Put on one zero, their energies agreed within 0.13 meV per atom in nine of ten, but about one magnetic run in fifty ended in another state."}, "notes": ["A learned potential took the relaxation's first steps, and DFT finished it. No distortion of lower symmetry was looked for, except any that an order of spins or orbitals brings, so the crystal may be unstable against one.", "The hull is built from a list of measured and predicted phases of these elements, in the same method. Most of those were relaxed by a learned potential and then loosely by DFT, which in a few left the potential's cell as it was.", "In our tests the cohesive energies of 22 transition metals missed by 0.4 eV per atom on average, and a compound carries its elements' errors in proportion.", "The states at the Fermi level are averaged over about 0.1 eV.", "The formation energy is relative to hcp Y (ferromagnetic in r²SCAN, unlike the real metal; the moments lower that metal by about 40 meV per Y atom), fcc Cu and α-Ga."], "values": {"formation_energy_eV_per_atom": -0.568, "energy_above_hull_meV_per_atom": 12, "cohesive_energy_eV_per_atom": 4.19, "band_gap_eV": 0.0, "states_at_fermi_level_per_eV_per_atom": 0.5, "unenhanced_sommerfeld_coefficient_mJ_per_K2_per_mol_of_atoms": 1.18, "density_g_per_cm3": 6.42, "volume_Å3_per_atom": 19.16, "magnetic_order": "none", "dimensions_of_bonding": 3, "is_polar": false, "nearest_neighbours_Å": {"Cu–Ga": 2.49, "Y–Ga": 3.06}, "neighbours": {"Y": "6 Ga at 3.06 Å, 6 Cu at 3.06 Å and 2 Y at 3.56 Å", "Cu": "3 Ga at 2.49 Å and 6 Y at 3.06 Å", "Ga": "3 Cu at 2.49 Å and 6 Y at 3.06 Å"}, "shortest_distances_of_other_pairs_Å": {"Cu–Cu": 3.56, "Ga–Ga": 3.56}, "lowest_mixture_of_other_formulas": [{"formula": "Y3Cu2Ga3", "space_group": "Cmcm", "share_of_atoms": 0.615, "formation_energy_eV_per_atom": -0.609, "structure_is_from": "Alexandria"}, {"formula": "Y3Cu2Ga4", "space_group": "C2/m", "share_of_atoms": 0.231, "formation_energy_eV_per_atom": -0.644, "structure_is_from": "Alexandria"}, {"formula": "YCu5", "space_group": "P6/mmm", "share_of_atoms": 0.154, "formation_energy_eV_per_atom": -0.194, "structure_is_from": "the Materials Project"}], "energy_above_that_mixture_meV_per_atom": -15}, "structure": {"cell": {"a": 4.319, "c": 3.558}, "sites": [["Y", "1a", 0, 0, 0], ["Cu", "1d", "1/3", "2/3", 0.5], ["Ga", "1f", "2/3", "1/3", 0.5]], "relaxed_in": "r²SCAN", "before_relaxation": {"source": "a calculated one from the Open Quantum Materials Database", "space_group": "P-6m2", "cell": {"a": 4.357, "c": 7.08}, "sites": [["Y", "1a", 0, 0, 0], ["Y", "1b", 0, 0, 0.5], ["Cu", "2h", "1/3", "2/3", 0.2442], ["Ga", "2i", "2/3", "1/3", 0.2631]]}}, "notes_on_the_results": {"notes": ["The crystal's relaxation began in space group P-6m2 with 6 atoms in the primitive cell, and ended within 0.03 Å of a smaller cell in that group.", "The crystal lies 12 meV per atom above another structure of this formula, one from Alexandria in space group Pnma. That structure has a formation energy of −0.580 eV per atom and 18.8 Å³ per atom, and is listed with 12 atoms in its primitive cell. On its own mesh of k-points, that structure's gap is zero in r²SCAN.", "No lower state came from starting with parallel or opposed spins."]}, "run_times": {"relaxation_and_ground_state": ["The learned potential PET-MAD, first guess at the structure, which DFT may not use (6 atoms): 16 s on 4 vCPUs (AMD EPYC).", "r²SCAN single point, 20 runs: from 6 s (3 atoms, 768 k-points, light settings) to 43 s (12 atoms, 160 k-points, spin-polarised, light settings) on 4 vCPUs (AMD EPYC), summing to 4.9 min.", "r²SCAN single point (12 atoms, 256 k-points, spin-polarised, light settings): 26 s on 16 vCPUs (AMD EPYC).", "r²SCAN relaxation, 2 runs: 10 s (3 atoms, 891 k-points, 3 steps) and 27 s (6 atoms, 486 k-points, 7 steps) on 4 vCPUs (AMD EPYC).", "r²SCAN relaxation, 2 runs: 11 s (3 atoms, 4,864 k-points, 4 steps) and 16 s (6 atoms, 1,008 k-points, 8 steps) on 16 vCPUs (AMD EPYC).", "r²SCAN single point with band energies (3 atoms, 891 k-points, bands at 282 k-points): 10 s on 4 vCPUs (AMD EPYC).", "Together these used 38 vCPU-minutes."]}}